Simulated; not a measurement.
{"material": "amorphous Si₀.₉Al₀.₁O₁.₉₅ on InGaAs₂", "family": "amorphous insulators on silicon, germanium and other cubic channels", "design": {"channel": "InGaAs2", "host": "Si", "guest": "Al", "share": 0.1, "nitrogen": 0}, "what": "band alignment of amorphous Si₀.₉Al₀.₁O₁.₉₅ and InGaAs₂(001), as the mean of 10 stacks", "method": "A stack is periodic, with two abrupt interfaces on InGaAs₂(001), and has no native oxide, interlayer, hydrogen or fixed charge. Both of the channel's faces end in Ga and In. The insulator has just enough extra anions to take the electrons of the faces' cut bonds. The channel is an unstrained, ordered cell of eight atoms, and not a random alloy. The insulator was melted and quenched between the faces by the learned potential PET-MAD, with every mass set to 25 u, under restraints that keep the channel whole, its back bonds free of anions, the anions apart and the film unpolarised. Then r²SCAN relaxed it for up to about eight steps at one k-point, with the channel's inner planes held, and lined up the two sides by the potentials at their atoms. The insulator's edges are medians over 6 cells of the glass alone, which PET-MAD quenched and r²SCAN relaxed. They are from PBE0 with 1/ε∞ of exact exchange, in one snapshot of PET-MAD's zero-point and 300 K vibrations. The channel's edges are HSE06's at r²SCAN's lattice, with the valence edge raised as spin–orbit coupling raises r²SCAN's. The code is our DFT code, but for the channel's lattice and spin–orbit shift and the glass's ε∞, which are VASP's. The optical permittivity is from r²SCAN in VASP.", "check_against_measurements": {"summary": "This method failed its check, against internal photoemission from one group on 12 channels and photoemission from seven groups on silicon. Between channels, a change in the insulator's conduction edge over the channel's valence edge was 0.68 eV off (root mean square), where 0.5 was allowed and predicting no change gives 0.70. A change of insulator was 0.69 eV off for electrons, against 0.64, and 0.87 for holes, against 0.92. Without silica, both were about twice as far off as predicting no change. Against internal photoemission, the conduction edges of insulators other than silica lay 0.5 eV too low on silicon, on average, and 0.5 eV too high on germanium. Barriers for holes were 0.7 eV too high on average, and Al₂O₃'s and HfO₂'s on silicon 0.9 to 2.3 eV too high. Nine of the alloy channels weren't compared, SiGe among them. The channel's gap, which the barrier for electrons subtracts, is unchecked, as are the density, the permittivity and the bonds.", "properties": {}}, "caveats": ["The potential feels no long-range field, and it sets where the ions near the interface end up, and so the interface's dipole. Melting eight pairs again in r²SCAN moved their mean barriers by up to 0.7 eV, and the standard errors leave that out.", "A stack has a gap if r²SCAN gives it over 0.3 eV at its one k-point. The others are averaged in, and the mean is unsound if they are the majority.", "By our own rule, a cell is partly crystallised if its cations' strongest Bragg peak is over half a perfect crystal's. Glassy ones have 0.15 to 0.4 of it, and some lie between.", "The hybrid's gaps of these glasses can miss those of real films by about 2 eV either way. Silica's is 9.9 eV against a measured 8.9 (Afanas'ev and Stesmans, 2000)."], "percent_of_stacks_with_a_gap": 90.0, "channel_gap_ev": 0.52, "values": {"electron_barrier_ev": 4.915, "hole_barrier_ev": 3.881, "insulator_gap_ev": 9.317, "density_g_cm3": 2.259, "optical_permittivity": 2.162}, "standard_errors_of_sampling": {"electron_barrier_ev": 0.267, "hole_barrier_ev": 0.271, "insulator_gap_ev": 0.157, "density_g_cm3": 0.031, "optical_permittivity": 0.019}, "standard_deviation_between_stacks_ev": 0.813, "with_the_glass_edges_from": {"r2scan": {"electron_barrier_ev": 3.69, "hole_barrier_ev": 1.241}, "hse06": {"electron_barrier_ev": 3.928, "hole_barrier_ev": 2.122}, "dielectric_dependent_pbe0_at_rest": {"electron_barrier_ev": 5.001, "hole_barrier_ev": 4.079}}, "partly_crystallised_but_counted_with_the_rest": {"stacks": "0 of 10", "cells_of_the_glass": "0 of 6"}, "definitions": "The barrier for holes is the channel's valence edge less the insulator's, and that for electrons is the insulator's conduction edge less the channel's. By our own rule, the glass's valence edge passes over one filled level for every 20 anions, which in oxides usually puts it 0.2 to 0.7 eV under the highest, and with nitrogen can put it further. Its conduction edge passes over up to as many empty levels that are spread over fewer than ten atoms.", "run_times": ["r²SCAN and HSE06 on the channel's crystal in our DFT code (8 atoms): 279 s on 16 vCPUs (AMD EPYC).", "melt, quench and vibrations of the glass with PET-MAD, 6 runs (118 atoms): 2,426 to 2,746 s each on 4 vCPUs (AMD EPYC).", "r²SCAN relaxation of the glass in our DFT code, 6 runs (118 atoms): 82 to 181 s each on 16 vCPUs (AMD EPYC, Intel Xeon).", "levels of the glass in our DFT code, once with HSE06 and twice with dielectric-dependent PBE0, 6 runs (118 atoms): 219 to 574 s each on 16 vCPUs (AMD EPYC, Intel Xeon).", "melt and quench of the insulator on the channel with PET-MAD, 10 runs (262 atoms): 736 to 3,142 s each on 16 vCPUs (AMD EPYC, Intel Xeon).", "r²SCAN relaxation of the stack in our DFT code, 10 runs (262 atoms): 263 to 1,569 s each on 16 vCPUs (AMD EPYC, Intel Xeon)."]}